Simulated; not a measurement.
{"formula": "Co2Ni7", "space_group": "P-31m", "property": "electric field gradients and quadrupole couplings", "method": {"name": "r²SCAN", "program": "our DFT code", "known_error": "In our tests on 74 crystals, none a known magnet or with a U, 83 quadrupole couplings lay typically 10% from the measured ones, but small ones can be far off, and in four salts with nearly degenerate d orbitals Fe's Mössbauer splittings were mostly 1.6 to 3 times too large."}, "notes": ["The gradients are for atoms at rest. Vzz is the tensor's principal value of largest size. A coupling is the size of eQVzz/h, for the isotope's tabulated quadrupole moment Q (Stone, IAEA, INDC(NDS)-0833, 2021). A site's number counts its element's sites in the structure's order.", "The gradients are those of the magnetic state, whose order, uneven filling of the orbitals or slight distortion can give a site a gradient or an asymmetry that the structure's symmetry forbids. Where it makes a site's atoms differ, the largest is given. An NQR line leaves out the hyperfine field of that order, which would split it.", "The remaining notes are on the crystal's structure and ground state.", "r²SCAN puts the magnetic metals Cr, Fe and Co too low in energy beside many of their compounds, so one that has been made can seem unstable, most of all where that element is among its competing phases.", "r²SCAN can give a metal moments that are too large, or that the real one lacks, and can choose the wrong order."], "caution": "Some of these results are doubtful; see the notes after them.", "values": {"sites": {"Co": {"Vzz_1e21_V_per_m2": 3.02, "asymmetry": 0.0, "Vzz_axis": "along c", "isotope": "59Co", "quadrupole_coupling_size_MHz": 30.7, "highest_NQR_line_MHz": 6.58}, "Ni1": {"Vzz_1e21_V_per_m2": 0.16, "asymmetry": 0.0, "isotope": "61Ni", "quadrupole_coupling_size_MHz": 0.628, "highest_NQR_line_MHz": 0.314}, "Ni2": {"Vzz_1e21_V_per_m2": -1.06, "asymmetry": 0.5, "isotope": "61Ni", "quadrupole_coupling_size_MHz": 4.16, "highest_NQR_line_MHz": 2.17}}}, "structure": {"cell": {"a": 4.256, "c": 6.049}, "sites": [["Co", "2c", "1/3", "2/3", 0], ["Ni", "1a", 0, 0, 0], ["Ni", "6k", 0.3355, 0, 0.3322]], "relaxed_in": "r²SCAN", "starting_structure": "a calculated one from the Alexandria database"}, "ground_state": {"method": "r²SCAN", "program": "our DFT code", "energy_above_hull_meV_per_atom": 13, "magnetic_order": "ferromagnetic"}, "notes_on_the_results": {"notes": ["By Löwdin's projections, Co's d orbitals hold 7.73 electrons, and dxy + dx²−y² − (dxz + dyz)/2 − dz² is +0.11, with z along the axis of Vzz. These counts move charge from anions to cations, so they compare only between sites with like neighbours, and to about 0.03 electron. A positive imbalance makes Vzz more positive, but uneven p orbitals, which aren't counted, often outweigh it.", "The gradient at Ni1 and Ni2 is less sure than the known error says. In our repeats of gradients over 0.3 × 10²¹ V/m² that passed our other checks, our DFT code's and VASP's sizes differed by over a quarter at 17 of 48 sites of Ni and 12 of 44 of Ir, against 4% of all others.", "At Ni1 and Ni2, a coarser mesh of k-points may change the gradient by up to a quarter, or by 0.04 × 10²¹ V/m² where it is small."]}, "run_times": {"this_property": ["Our DFT code, r²SCAN single point with electric field gradients, 2 runs (9 atoms, spin-polarised): 60 s (2,475 k-points) and 1.7 min (3,993 k-points) on 16 vCPUs (AMD EPYC).", "Our DFT code, r²SCAN single point (9 atoms, 1,152 k-points, spin-polarised): 38 s on 16 vCPUs (AMD EPYC).", "Together these used 53 vCPU-minutes."]}}